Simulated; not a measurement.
{"formula": "Sr3Pd3Ga2", "space_group": "Pnma", "property": "relaxed structure and formation energy", "method": {"name": "r²SCAN", "program": "dft", "known_error": "On alloys and other crystals with few anions or none in our tests, it missed measured formation enthalpies by 0.05 eV per atom and volumes by 1.5% on average. Its competing phases and elements may have used any of our builds. Put on one zero, their energies agreed within 0.13 meV per atom in nine of ten, but about one magnetic run in fifty ended in another state."}, "notes": ["A learned potential took the relaxation's first steps, and DFT finished it. No distortion of lower symmetry was looked for, except any that an order of spins or orbitals brings, so the crystal may be unstable against one.", "The hull is built from a list of measured and predicted phases of these elements, in the same method. Most of those were relaxed by a learned potential and then loosely by DFT, which in a few left the potential's cell as it was.", "In our tests the cohesive energies of 22 transition metals missed by 0.4 eV per atom on average, and a compound carries its elements' errors in proportion.", "The states at the Fermi level are averaged over about 0.1 eV.", "A label such as Sr1 counts that element's sites, in the structure's order.", "The formation energy is relative to fcc Sr (ferromagnetic in r²SCAN, unlike the real metal; the moments lower that metal by about 8 meV per Sr atom), fcc Pd (ferromagnetic in r²SCAN, unlike the real metal; the moments lower that metal by about 10 meV per Pd atom) and α-Ga.", "Our list of phases has no other structure of this formula, so none was compared."], "values": {"formation_energy_eV_per_atom": -0.717, "energy_above_hull_meV_per_atom": 0, "cohesive_energy_eV_per_atom": 3.64, "band_gap_eV": 0.0, "states_at_fermi_level_per_eV_per_atom": 0.34, "unenhanced_sommerfeld_coefficient_mJ_per_K2_per_mol_of_atoms": 0.8, "density_g_per_cm3": 6.12, "volume_Å3_per_atom": 24.47, "magnetic_order": "none", "dimensions_of_bonding": 3, "is_polar": false, "nearest_neighbours_Å": {"Pd–Ga": 2.51, "Sr–Pd": 3.02}, "neighbours": {"Sr1": "5 Pd (4 at 3.02 to 3.22 and 1 at 3.68 Å), 4 Ga (2 at 3.30 and 2 at 3.41 Å) and 4 Sr (2 at 3.83 and 2 at 4.02 Å)", "Sr2": "7 Pd at 3.10 to 3.68 Å, 4 Ga at 3.27 to 3.50 Å and 3 Sr (1 at 3.73, 1 at 3.83 and 1 at 4.02 Å)", "Pd1": "2 Ga at 2.67 Å (125° apart) and 7 Sr at 3.02 to 3.68 Å", "Pd2": "3 Ga (1 at 2.51, 1 at 2.54 and 1 at 2.55 Å), 6 Sr at 3.10 to 3.68 Å and 1 Pd at 3.12 Å", "Ga": "4 Pd at 2.51 to 2.67 Å and 6 Sr at 3.27 to 3.50 Å"}, "lowest_mixture_of_other_formulas": [{"formula": "Sr2Pd2Ga", "space_group": "Fdd2", "share_of_atoms": 0.625, "formation_energy_eV_per_atom": -0.71, "structure_is_by_analogy": true}, {"formula": "SrPdGa", "space_group": "P2_1/c", "share_of_atoms": 0.375, "formation_energy_eV_per_atom": -0.72, "structure_is_by_analogy": true}], "energy_above_that_mixture_meV_per_atom": -3}, "structure": {"cell": {"a": 8.182, "b": 15.315, "c": 6.248}, "sites": [["Sr", "4c", 0.1633, 0.25, 0.1104], ["Sr", "8d", 0.0245, 0.1058, 0.6447], ["Pd", "4c", 0.317, 0.25, 0.5568], ["Pd", "8d", 0.1554, 0.04, 0.1056], ["Ga", "8d", 0.1362, 0.5953, 0.8679]], "relaxed_in": "r²SCAN", "before_relaxation": {"source": "a calculated one from the Alexandria database", "space_group": "Pnma", "cell": {"a": 8.245, "b": 15.437, "c": 6.271}, "sites": [["Sr", "4c", 0.1661, 0.25, 0.1104], ["Sr", "8d", 0.0261, 0.1061, 0.643], ["Pd", "4c", 0.3176, 0.25, 0.5622], ["Pd", "8d", 0.1592, 0.04, 0.1053], ["Ga", "8d", 0.1328, 0.5965, 0.8693]]}}, "notes_on_the_results": {"notes": ["The relaxed crystal is itself among the listed phases, one from Alexandria.", "No lower state came from starting with parallel spins."]}, "run_times": {"relaxation_and_ground_state": ["The learned potential PET-MAD, first guess at the structure, which DFT may not use (32 atoms): 10 s on 4 vCPUs (Intel Xeon).", "r²SCAN single point, 4 runs (32 atoms): from 55 s (48 k-points, spin-polarised, light settings) to 2.5 min (12 k-points, spin-polarised) on 4 vCPUs, summing to 6.3 min.", "r²SCAN single point (32 atoms, 48 k-points, light settings): 15 s on 16 vCPUs (Intel Xeon).", "r²SCAN relaxation (32 atoms, 60 k-points, 5 steps): 1.8 min on 4 vCPUs (AMD EPYC 9R45).", "r²SCAN single point with band energies (32 atoms, 60 k-points, bands at 84 k-points): 69 s on 16 vCPUs (AMD EPYC).", "Together these used 55 vCPU-minutes."]}}